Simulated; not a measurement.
{"film": "amorphous CaMgSi₂O₆", "guest": "Ru", "method": "Plane-wave PAW DFT in our DFT code, at Γ, in fixed periodic cells with one added atom of the guest. Many starts were proposed by a learned potential, and r²SCAN found every structure here, with a cutoff of 330 eV, coarse grids and a held total spin. Energies are single points at those structures, with a free spin and the program's search for lower electronic states, in r²SCAN, r²SCAN+rVV10 and PBEsol at 570 eV, and in HSE06 and DD-PBE0 at 510 eV. (The cutoffs are smooth, and the program's warnings quote their upper ends, 10% higher.) Another method may prefer another site, spin or path than r²SCAN's. DD-PBE0 is PBE0 with 1/ε∞ of exact exchange, here 0.38. A full shell with a wide gap was tested for a magnetic state only in r²SCAN. There is no spin–orbit coupling, and no thermal or zero-point term. A cell's highest filled and lowest empty Kohn–Sham levels are given where they lie at the guest, shifted for its images, which can put them outside the gap.", "cells": "The film is modelled by 6 periodic cells, with no surface, which were chosen from 8 for a low energy, a wide gap and few dangling bonds. First the learned potential PET-MAD-S 1.6 quenched them from the melt at a median rate of about 70 K/ps, with springs to keep hot anions from pairing. r²SCAN, in an earlier build of our DFT code, then aged each by keeping whichever of over 100 local disturbances lowered it, and r²SCAN+rVV10 relaxed it to zero stress. This record uses 2 of them.", "check_against_measurements": "We found no measured energy of solution or charge level to check these against. Ten ions' bonds in silica, two silicate glasses and As₂Se₃ were a mean of 3.7% from those in X-ray absorption, and mostly too long, which missed our mark of 3%. The measured ions have compensating charges nearby, which these lack, and six are in a glass of another composition.", "known_errors": "Cells scatter by a median 0.14 eV, and in 10 trials another seed's first search moved the stablest energy by a mean of 0.15 eV (each about 6% of a typical one), and at worst by 0.65 eV. In cells four times as large, 9 energies at charge +1 moved by a mean of 0.02 eV (about 1%), 16 at +2 by 0.10 eV (2%), and 10 at higher charges by 0.25 eV (5%), and at worst by 0.53 eV. About a tenth of charged sites have a potential that is centred away from the guest, and can be further off. VASP's r²SCAN, at the same structures, differed from 21 energies of solution by a mean of 0.04 eV (1.5%). A search twice as hard found a site over 0.1 eV lower for 16 of 81 charges, and ended that much higher for 3. Real films have rarer and deeper sites, and other defects, than a few small cells do, and their density may differ.", "film_alone": {"atoms_in_a_cell": {"Ca": 11, "Mg": 11, "O": 66, "Si": 22}, "density_g_per_cm3": 2.88, "r²SCAN_permittivity_at_Γ_as_a_median_of_three_cells": {"static": 7.91, "optical": 2.63}, "gap_at_Γ_eV": {"r²SCAN": 4.8, "r²SCAN+rVV10": 4.7, "PBEsol": 4.13, "HSE06": 5.9, "DD-PBE0": 7.95}}, "definitions": "An energy of solution is that of moving one atom from its own crystal (hcp Ru, relaxed in each semilocal method on a dense mesh), or from the vacuum, to the lowest site found in a cell. Any electrons go to or from the middle of that method's gap. A real contact sets another Fermi level, and each eV higher adds the charge × 1 eV, so a negative energy needn't mean that the metal dissolves. A charge is the whole cell's, and needn't be the guest's oxidation state. Its images are corrected by Kumagai and Oba's scheme. Charges from −1 to +4 were tried. A learned potential relaxed over 100 starts in a cell, in its voids and its bonds, and at each charge r²SCAN relaxed the lowest few and some others. In cell 1 r²SCAN also started from low sites found there for Ti and Mo. In cell 2 r²SCAN also started from low sites found there for Mo, Rh, Co and Cr. The guest replaces no atom, so a slow reaction with the film could end lower. A charge has values only if r²SCAN leaves no loose electron, hole or spin in the film in at least half of the cells, though the film's own bonds may take up or give a pair of electrons. A level under 0 or over the gap lies in a band. Two of the film's atoms count as bonded up to 0.33 Å over their covalent radii's sum, unless both are Si, Ge, B or P and they share two or more N, O or C neighbours. A bond is listed as broken or made only if their distance also changes by over 0.5 Å, and a metal's contacts with metals, Si or Ge aren't listed.", "stablest_charge_at_mid-gap": {"r²SCAN": "+2", "r²SCAN+rVV10": "+2", "PBEsol": "+2", "HSE06": "+2", "DD-PBE0": "+2"}, "its_mean_energy_of_solution_eV": {"from_its_crystal": {"r²SCAN": 3.09, "r²SCAN+rVV10": 2.96, "PBEsol": 3.56}, "from_the_free_atom": {"r²SCAN": -3.19, "r²SCAN+rVV10": -3.71, "PBEsol": -4.21, "HSE06": -3.19, "DD-PBE0": -3.46}}, "references'_moments_μB": {"the_free_atom": 4.0}, "mean_charge_levels_over_the_valence_edge_eV": {"r²SCAN": {"+4/+3": 0.49, "+3/+2": 1.83, "+2/+1": 2.52, "+1/0": 2.71, "0/−1": 3.55}, "r²SCAN+rVV10": {"+4/+3": 0.49, "+3/+2": 1.83, "+2/+1": 2.52, "+1/0": 2.72, "0/−1": 3.52}, "PBEsol": {"+4/+3": 0.39, "+3/+2": 1.7, "+2/+1": 2.08, "+1/0": 2.3, "0/−1": 3.24}, "HSE06": {"+4/+3": 1.06, "+3/+2": 2.6, "+2/+1": 3.45, "+1/0": 3.49, "0/−1": 4.52}, "DD-PBE0": {"+4/+3": 2.07, "+3/+2": 3.77, "+2/0": 4.78, "0/−1": 5.84}}, "methods_agree_on": {"the_stablest_charge": true, "the_sign_from_its_crystal": true, "the_sign_from_the_free_atom": true}, "by_charge": {"−1": {"mean_from_its_crystal_eV": {"r²SCAN": 4.65, "r²SCAN+rVV10": 4.67, "PBEsol": 4.98}, "mean_from_the_free_atom_eV": {"r²SCAN": -1.62, "r²SCAN+rVV10": -2.0, "PBEsol": -2.79, "HSE06": -0.58, "DD-PBE0": 0.02}, "r²SCAN_lowest_sites": {"cell 1": {"from_its_crystal_eV": 4.85, "charge_correction_in_that_eV": 0.18, "film's_bonds_changed": {"broken": {"Ca–O": 19, "Mg–O": 12, "Si–O": 4}, "made": {"Ca–O": 18, "Mg–O": 14, "Si–O": 3}}, "neighbours_Å": "O 1.96, O 2.14, Si 2.21, O 2.63, Ca 2.85, Mg 3.26", "guest's_Bader_charge_e": -0.39, "cell's_moment_μB": 1.0, "guest's_Hirshfeld_moment_μB": 0.88, "highest_filled_level": {"over_the_film's_valence_edge_eV": 3.47, "share_on_the_guest": 0.63}, "lowest_empty_level": {"over_the_film's_valence_edge_eV": 4.91, "share_on_the_guest": 0.74}, "atoms_within_3.6_Å_of_the_guest_xyz": "O -0.57 -1.68 -0.83; O 1.49 1.38 0.67; Si -1.94 0.78 -0.73; O 2.35 -0.78 -0.87; Si 2.66 0.68 -0.27; Ca 0.69 -0.69 -2.68; Mg -2.29 -1.90 0.18; O 1.63 -2.20 1.40; O -2.67 -0.46 1.61; O -1.73 1.42 -2.32; Mg 0.61 -1.33 2.92; O -0.65 0.99 3.05; O -3.09 -0.39 -1.01; Ca 0.53 3.33 -0.10; Ca 1.02 -3.22 -0.82; Si -1.90 -0.06 2.94; O -2.90 2.00 -0.04; Mg 1.57 1.73 2.67"}, "cell 2": {"from_its_crystal_eV": 4.46, "charge_correction_in_that_eV": 0.26, "film's_bonds_changed": {"broken": {"Ca–O": 1, "Mg–O": 3, "Si–O": 2}, "made": {"Ca–O": 3, "Mg–O": 3}}, "neighbours_Å": "O 1.95, O 2.00, Si 2.23, Mg 2.72", "guest's_Bader_charge_e": -0.46, "cell's_moment_μB": 1.0, "guest's_Hirshfeld_moment_μB": 0.88, "highest_filled_level": {"over_the_film's_valence_edge_eV": 3.02, "share_on_the_guest": 0.68}, "lowest_empty_level": {"over_the_film's_valence_edge_eV": 4.41, "share_on_the_guest": 0.75}, "atoms_within_3.6_Å_of_the_guest_xyz": "O -0.81 1.56 0.83; O 0.29 -1.28 -1.52; Si 1.82 -0.26 1.25; Mg -0.43 -1.63 2.13; Mg -2.55 0.71 1.40; Si 0.08 2.86 1.21; Mg 2.33 -1.71 -1.14; O 2.57 -1.66 0.82; O 1.25 -0.59 2.89; O -3.20 0.20 -0.51; Si -0.76 -2.33 -2.16; O 3.07 0.82 1.43; O -0.08 3.18 -1.46; O -2.32 -2.07 -1.70; O -2.39 -1.22 2.35"}}}, "0": {"mean_from_its_crystal_eV": {"r²SCAN": 3.51, "r²SCAN+rVV10": 3.5, "PBEsol": 3.81}, "mean_from_the_free_atom_eV": {"r²SCAN": -2.76, "r²SCAN+rVV10": -3.17, "PBEsol": -3.96, "HSE06": -2.15, "DD-PBE0": -1.85}, "r²SCAN_lowest_sites": {"cell 1": {"from_its_crystal_eV": 3.41, "film's_bonds_changed": {"broken": {"Ca–O": 21, "Mg–O": 13, "Si–O": 4}, "made": {"Ca–O": 19, "Mg–O": 12, "Si–O": 3}}, "neighbours_Å": "O 2.01, O 2.13, O 2.24, Si 2.27, O 2.34, Mg 3.10", "guest's_Bader_charge_e": 0.09, "cell's_moment_μB": 0, "highest_filled_level": {"over_the_film's_valence_edge_eV": 3.01, "share_on_the_guest": 0.73}, "atoms_within_3.6_Å_of_the_guest_xyz": "O -0.55 -1.66 -1.00; O 1.87 -0.29 -0.97; O -1.95 -0.08 1.09; Si -1.86 0.93 -0.92; O 1.42 1.77 0.57; Si 2.53 1.08 -0.40; O 1.64 -1.97 1.16; Mg -2.23 -1.83 -0.07; Ca 0.50 -0.51 -2.81; Mg 0.75 -1.15 2.78; Si -1.66 0.25 2.66; O -3.04 -0.22 -1.18; O -1.60 1.51 -2.50; O -0.56 1.38 2.98; O -2.73 2.19 -0.22; Ca 0.99 -3.23 -1.08"}, "cell 2": {"from_its_crystal_eV": 3.61, "film's_bonds_changed": {"broken": {"Ca–O": 1, "Si–O": 2}, "made": {"Mg–O": 3}}, "neighbours_Å": "O 2.11, O 2.17, Si 2.20, O 2.28", "guest's_Bader_charge_e": 0.09, "cell's_moment_μB": 0.0, "guest's_Hirshfeld_moment_μB": 0.01, "highest_filled_level": {"over_the_film's_valence_edge_eV": 2.19, "share_on_the_guest": 0.78}, "lowest_empty_level": {"over_the_film's_valence_edge_eV": 4.26, "share_on_the_guest": 0.66}, "atoms_within_3.6_Å_of_the_guest_xyz": "O -1.63 0.76 1.10; O -0.77 -2.01 -0.31; Si 0.95 -0.76 1.83; O 1.73 -0.80 -1.25; Si -0.84 2.08 1.59; O 0.55 2.53 0.97; Si 1.84 0.53 -2.15; O -0.94 2.52 -1.15; O 2.15 1.78 -1.06; O 0.43 0.84 -2.87; Mg 1.65 -2.52 -0.34; O 1.09 -2.39 1.57; O 2.41 -0.04 2.08; Mg -1.11 -2.67 1.64; O 0.08 -0.88 3.26; Mg 0.73 3.30 -0.94; Si -1.46 -2.78 -1.56"}}}, "+1": {"mean_from_its_crystal_eV": {"r²SCAN": 3.2, "r²SCAN+rVV10": 3.13, "PBEsol": 3.58}, "mean_from_the_free_atom_eV": {"r²SCAN": -3.07, "r²SCAN+rVV10": -3.54, "PBEsol": -4.19, "HSE06": -2.69, "DD-PBE0": -2.61}, "r²SCAN_lowest_sites": {"cell 1": {"from_its_crystal_eV": 2.81, "charge_correction_in_that_eV": 0.16, "film's_bonds_changed": {"broken": {"Ca–O": 20, "Mg–O": 14, "Si–O": 4}, "made": {"Ca–O": 20, "Mg–O": 13, "Si–O": 3}}, "neighbours_Å": "O 1.90, O 2.08, O 2.15, Si 2.28, O 2.30", "guest's_Bader_charge_e": 0.45, "cell's_moment_μB": 1.0, "guest's_Hirshfeld_moment_μB": 0.84, "highest_filled_level": {"over_the_film's_valence_edge_eV": 1.94, "share_on_the_guest": 0.6}, "lowest_empty_level": {"over_the_film's_valence_edge_eV": 3.07, "share_on_the_guest": 0.72}}, "cell 2": {"from_its_crystal_eV": 3.59, "charge_correction_in_that_eV": 0.06, "film's_bonds_changed": {"broken": {"Ca–O": 1, "Mg–O": 5, "Si–O": 2}, "made": {"Ca–O": 1, "Mg–O": 5, "Si–O": 1}}, "neighbours_Å": "O 2.08, O 2.16, O 2.18, O 2.21, Ca 2.83", "guest's_Bader_charge_e": 0.64, "cell's_moment_μB": 1.0, "guest's_Hirshfeld_moment_μB": 0.92, "highest_filled_level": {"over_the_film's_valence_edge_eV": 2.84, "share_on_the_guest": 0.8}, "lowest_empty_level": {"over_the_film's_valence_edge_eV": 4.15, "share_on_the_guest": 0.82}, "atoms_within_3.6_Å_of_the_guest_xyz": "O -0.25 2.03 -0.36; O -0.77 0.33 1.99; O 1.09 0.30 -1.87; O -0.20 -2.16 0.46; Ca -0.79 -0.62 -2.64; Si 2.61 0.15 -1.27; Si -0.12 1.76 2.43; Si -1.67 2.48 -0.91; O 2.82 1.47 -0.21; O 1.20 2.41 1.86; Si -0.90 -3.07 -0.69; Mg 1.37 3.01 -0.05; O 2.99 -1.27 -0.66; O -1.93 1.59 -2.27; O -2.82 2.08 0.22; O -3.43 -0.59 0.67; Mg -0.17 -2.59 2.46"}}}, "+2": {"mean_from_its_crystal_eV": {"r²SCAN": 3.09, "r²SCAN+rVV10": 2.96, "PBEsol": 3.56}, "mean_from_the_free_atom_eV": {"r²SCAN": -3.19, "r²SCAN+rVV10": -3.71, "PBEsol": -4.21, "HSE06": -3.19, "DD-PBE0": -3.46}, "r²SCAN_lowest_sites": {"cell 1": {"charge_correction_in_that_eV": 0.6, "film's_bonds_changed": {"broken": {"Ca–O": 7, "Mg–O": 1}, "made": {"Ca–O": 3, "Mg–O": 1}}, "neighbours_Å": "O 2.10, O 2.12, O 2.17, O 2.18, O 2.27, O 2.32", "guest's_Bader_charge_e": 1.09, "cell's_moment_μB": 0, "highest_filled_level": {"over_the_film's_valence_edge_eV": 1.81, "share_on_the_guest": 0.75}, "lowest_empty_level": {"over_the_film's_valence_edge_eV": 3.98, "share_on_the_guest": 0.66}, "atoms_within_3.6_Å_of_the_guest_xyz": "O -0.83 -1.84 0.56; O 0.39 0.27 2.06; O 0.69 2.05 -0.13; O 2.08 -0.58 0.28; O -2.10 0.54 0.66; O -0.37 -0.31 -2.27; Si 1.94 -0.29 1.91; Mg -1.47 -0.72 2.30; Ca -0.93 2.23 1.71; Ca 0.60 1.84 -2.48; Ca 1.58 -1.65 -2.42; Si -1.85 -0.95 -2.66; Si -3.37 0.56 -0.39; O -2.99 -0.26 -1.74; Si -0.64 -3.43 0.63"}, "cell 2": {"from_its_crystal_eV": 3.21, "charge_correction_in_that_eV": 0.54, "film's_bonds_changed": {"broken": {"Ca–O": 1, "Mg–O": 4, "Si–O": 2}, "made": {"Mg–O": 5, "Si–O": 1}}, "neighbours_Å": "O 2.04, O 2.05, O 2.05, O 2.16", "guest's_Bader_charge_e": 1.13, "cell's_moment_μB": 2.0, "guest's_Hirshfeld_moment_μB": 1.73, "highest_filled_level": {"over_the_film's_valence_edge_eV": 1.18, "share_on_the_guest": 0.81}, "lowest_empty_level": {"over_the_film's_valence_edge_eV": 2.61, "share_on_the_guest": 0.77}, "atoms_within_3.6_Å_of_the_guest_xyz": "O -0.17 1.99 -0.42; O 1.10 0.08 -1.73; O -0.74 0.37 1.88; O -0.19 -2.13 0.31; Si 2.70 0.06 -1.28; Si -0.05 1.77 2.41; Ca -0.74 -0.73 -2.81; Si -1.61 2.43 -0.99; O 2.86 1.42 -0.27; O 1.27 2.37 1.81; O -1.86 1.43 -2.26; Si -0.84 -3.12 -0.81; Mg 1.45 3.00 -0.08; O -3.26 -0.65 0.61; O -2.74 2.08 0.18; O 3.14 -1.30 -0.61"}}}, "+3": {"mean_from_its_crystal_eV": {"r²SCAN": 3.66, "r²SCAN+rVV10": 3.48, "PBEsol": 3.92}, "mean_from_the_free_atom_eV": {"r²SCAN": -2.62, "r²SCAN+rVV10": -3.19, "PBEsol": -3.84, "HSE06": -2.84, "DD-PBE0": -3.25}, "r²SCAN_lowest_sites": {"cell 1": {"from_its_crystal_eV": 3.48, "charge_correction_in_that_eV": 1.39, "film's_bonds_changed": {"broken": {"Ca–O": 8, "Mg–O": 2}, "made": {"Ca–O": 5, "Mg–O": 1}}, "neighbours_Å": "O 2.03, O 2.05, O 2.06, O 2.09, O 2.15, O 2.24", "guest's_Bader_charge_e": 1.53, "cell's_moment_μB": 1.0, "guest's_Hirshfeld_moment_μB": 0.8, "highest_filled_level": {"over_the_film's_valence_edge_eV": 0.66, "share_on_the_guest": 0.7}, "lowest_empty_level": {"over_the_film's_valence_edge_eV": 1.7, "share_on_the_guest": 0.73}, "atoms_within_3.6_Å_of_the_guest_xyz": "O -0.76 -1.81 0.52; O 0.66 1.93 -0.24; O 1.93 -0.69 0.25; O 0.40 0.28 2.04; O -2.00 0.54 0.58; O -0.28 -0.30 -2.21; Si 1.96 -0.27 1.89; Mg -1.44 -0.78 2.32; Ca -1.05 2.24 1.86; Si -1.75 -0.96 -2.66; Si -3.31 0.55 -0.45; Ca 0.78 1.94 -2.67; O -2.92 -0.31 -1.76; Ca 1.63 -1.74 -2.54; Si -0.52 -3.40 0.66"}, "cell 2": {"from_its_crystal_eV": 3.83, "charge_correction_in_that_eV": 1.06, "film's_bonds_changed": {"broken": {"Ca–O": 12, "Mg–O": 7, "Si–O": 4}, "made": {"Ca–O": 13, "Mg–O": 12, "Si–O": 3}}, "neighbours_Å": "O 2.02, O 2.09, O 2.09, O 2.18, O 2.22, O 2.24", "guest's_Bader_charge_e": 1.54, "cell's_moment_μB": 1.0, "guest's_Hirshfeld_moment_μB": 0.84, "highest_filled_level": {"over_the_film's_valence_edge_eV": 0.49, "share_on_the_guest": 0.72}, "lowest_empty_level": {"over_the_film's_valence_edge_eV": 1.53, "share_on_the_guest": 0.76}, "atoms_within_3.6_Å_of_the_guest_xyz": "O 1.75 -0.88 -0.47; O 0.68 1.51 -1.27; O -0.70 -1.55 1.22; O -1.96 0.52 0.81; O -1.41 -0.64 -1.60; O 1.43 1.32 1.10; Si -2.26 -1.03 1.26; Si 1.82 2.12 -0.27; Mg -1.00 2.60 -1.23; O -0.71 3.09 0.62; Si 2.36 -1.14 -1.97; Mg -1.69 1.99 2.01; Si -2.35 -2.07 -1.39; O 1.54 -0.37 -3.14; Si -1.99 0.29 -2.93; O -0.22 1.51 3.22; O -3.09 -1.78 0.04"}}}, "+4": {"mean_from_its_crystal_eV": {"r²SCAN": 5.57, "r²SCAN+rVV10": 5.34, "PBEsol": 5.6}, "mean_from_the_free_atom_eV": {"r²SCAN": -0.7, "r²SCAN+rVV10": -1.33, "PBEsol": -2.17, "HSE06": -0.95, "DD-PBE0": -1.34}, "r²SCAN_lowest_sites": {"cell 1": {"from_its_crystal_eV": 5.25, "charge_correction_in_that_eV": 2.6, "film's_bonds_changed": {"broken": {"Ca–O": 9, "Mg–O": 2}, "made": {"Ca–O": 7, "Mg–O": 1}}, "neighbours_Å": "O 1.96, O 1.97, O 2.04, O 2.05, O 2.08, O 2.13", "guest's_Bader_charge_e": 1.89, "cell's_moment_μB": 2.0, "guest's_Hirshfeld_moment_μB": 1.46, "highest_filled_level": {"over_the_film's_valence_edge_eV": -0.63, "share_on_the_guest": 0.67}, "lowest_empty_level": {"over_the_film's_valence_edge_eV": 0.39, "share_on_the_guest": 0.67}, "atoms_within_3.6_Å_of_the_guest_xyz": "O 0.63 1.84 -0.23; O -0.73 -1.77 0.46; O 1.90 -0.71 0.24; O 0.37 0.26 2.00; O -0.25 -0.36 -2.03; O -1.98 0.56 0.57; Si 1.95 -0.29 1.88; Mg -1.47 -0.78 2.38; Ca -1.14 2.29 1.93; Si -1.72 -0.97 -2.61; Si -3.31 0.56 -0.45; O -2.92 -0.32 -1.74; Si -0.50 -3.38 0.64; Si 1.77 3.09 -0.28; Ca 1.67 -1.77 -2.61"}, "cell 2": {"from_its_crystal_eV": 5.89, "charge_correction_in_that_eV": 2.28, "film's_bonds_changed": {"broken": {"Ca–O": 13, "Mg–O": 7, "Si–O": 4}, "made": {"Ca–O": 13, "Mg–O": 12, "Si–O": 3}}, "neighbours_Å": "O 1.95, O 1.97, O 2.06, O 2.06, O 2.16, O 2.23", "guest's_Bader_charge_e": 1.87, "cell's_moment_μB": 2.0, "guest's_Hirshfeld_moment_μB": 1.5, "highest_filled_level": {"over_the_film's_valence_edge_eV": -0.76, "share_on_the_guest": 0.65}, "lowest_empty_level": {"over_the_film's_valence_edge_eV": 0.1, "share_on_the_guest": 0.66}, "atoms_within_3.6_Å_of_the_guest_xyz": "O -0.68 -1.50 1.03; O 1.68 -0.89 -0.51; O 0.58 1.50 -1.29; O 1.30 1.25 1.01; O -1.94 0.53 0.79; O -1.41 -0.60 -1.61; Si 1.75 2.12 -0.33; Si -2.29 -1.00 1.24; Mg -1.08 2.65 -1.26; O -0.76 3.11 0.60; Si 2.30 -1.14 -2.03; Mg -1.77 2.03 1.99; Si -2.38 -2.05 -1.42; O 1.46 -0.35 -3.16; O -0.29 1.49 3.16; O -3.11 -1.75 0.03"}}}}, "run_times": ["the guest's starting places, by geometry alone, 2 runs: 35 s each on 4 vCPUs (Intel Xeon).", "relaxations with a learned potential, and not DFT, 24 runs (111 atoms): 6 to 45 s each on one shared H100.", "relaxations at each charge, in r²SCAN at the searches' cutoff, in our DFT code, 2 runs (111 atoms): 4,477 to 5,703 s each on 16 vCPUs (Intel Xeon 6975P-C).", "relaxations at each charge, in r²SCAN at the searches' cutoff, in our DFT code, 14 runs (111 atoms): 595 to 5,494 s each on 4 vCPUs (AMD EPYC, AMD EPYC 9755).", "relaxations of the film with the guest taken out, in r²SCAN at the searches' cutoff, in our DFT code, 7 runs (110 atoms): 183 to 881 s each on 4 vCPUs (AMD EPYC 9755).", "single points in r²SCAN, with the search for lower states, in our DFT code, 7 runs (110 atoms): 59 to 473 s each on 8 vCPUs (AMD EPYC 9755).", "single points in r²SCAN, then r²SCAN+rVV10, then PBEsol, with the search for lower states, in our DFT code, 14 runs (110 to 111 atoms): 50 to 1,055 s each on 8 vCPUs (AMD EPYC, AMD EPYC 9755, Intel Xeon).", "single points in HSE06, then DD-PBE0, with the search for lower states, in our DFT code, 2 runs (110 atoms): 20 to 23 s each on one H200.", "single points in HSE06, then DD-PBE0, with the search for lower states, in our DFT code, 12 runs (111 atoms): 39 to 109 s each on one H100.", "the free atom in r²SCAN, in our DFT code (1 atoms): 29 s on 8 vCPUs (AMD EPYC).", "the free atom in r²SCAN+rVV10, in our DFT code (1 atoms): 34 s on 8 vCPUs (AMD EPYC).", "the free atom in PBEsol, in our DFT code (1 atoms): 9 s on 8 vCPUs (AMD EPYC).", "the free atom in HSE06, in our DFT code (1 atoms): 70 s on 8 vCPUs (AMD EPYC).", "the free atom in DD-PBE0, in our DFT code (1 atoms): 154 s on 8 vCPUs (AMD EPYC).", "the guest's own crystal, relaxed in r²SCAN, in our DFT code (2 atoms): 16 s on 8 vCPUs (AMD EPYC).", "the guest's own crystal, relaxed in r²SCAN+rVV10, in our DFT code (2 atoms): 17 s on 8 vCPUs (AMD EPYC).", "the guest's own crystal, relaxed in PBEsol, in our DFT code (2 atoms): 9 s on 8 vCPUs (AMD EPYC)."]}